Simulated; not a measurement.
{"material": "amorphous Ni₅₅Zr₂₆N₁₀W₉", "family": "amorphous metals", "design": {"base": "Ni", "second": "N", "second_percent": 10, "third": "W", "third_percent": 9, "fourth": "Zr", "fourth_percent": 26}, "nominal_atomic_percent": {"N": 10.0, "Ni": 55.0, "W": 9.0, "Zr": 26.0}, "method": "One cell of this glass, which learned potentials quenched from the melt and DFT then relaxed. One cell's values scatter about the glass's. Where there is nitrogen, springs keep its atoms from pairing while a cell is hot, so a real melt might lose that nitrogen as gas. So fast a quench leaves more disorder than a real glass has, and the composition may really crystallise or unmix. VASP then calculated the cells in r²SCAN at one k-point, without spin. A cell counts as relaxed if no force is over 0.15 eV/Å. A learned potential proposes how the ions follow a strain, and directions in which it slides are pinned. That can leave one cell's modulus a fifth too high. The moduli are Voigt's averages, an upper bound. Neighbours are counted within the mean of their solid-angle shells (but within 0.4 Å of the sum of their covalent radii for a pair with N), and their means are over the atoms. The mean bond length is over all those pairs. The check against measurements used each kind of bond's median instead, and not this mean. The formation energy is from the elements' crystals and molecules, whose runs had their own cutoff and k-meshes, with no correction.", "check_against_measurements": {"summary": "Against measurements on amorphous metals, this method's mean error, and its root-mean-square error in a change, were: density 3% high and 9% (31 cases); Young's modulus 9% low and 17% (58 cases, and 2 with no value). Over amorphous materials of all sorts, they were 1% high and 2% for 50 bond lengths, and 1% high and 13% for 53 coordination numbers. No formation energy or thermal conductivity was compared. Magnetisations were compared almost only for alloys rich in Fe, Co and Ni. The spins start parallel, so a dilute alloy can keep a moment here and really be no ferromagnet, as Co₄₅Y₅₅ did, with 0.12 T.", "properties": {"density": {"bar": "missed, with an error in a change of 9%, against a bar of 5.5% and 80% for predicting no change", "least_change_taken_as_resolved": "10%"}, "Young's modulus": {"bar": "missed, with an error in a change of 17% (20% among films), against a bar of 11% and 81% for predicting no change", "least_change_taken_as_resolved": "22%"}}}, "atoms_in_the_cell": {"N": 10, "Ni": 55, "W": 9, "Zr": 26}, "density_g_per_cm3": 9.028, "youngs_modulus_gpa": null, "mean_coordination": 10.68, "mean_bond_length_angstrom": 2.668, "formation_energy_ev_per_atom": -0.368, "bulk_modulus_gpa": null, "shear_modulus_gpa": null, "failures": [], "structure_from_the_learned_potential": {"cubic_cell_side_angstrom": 11.092, "positions_angstrom": {"N": [[4.483, 7.562, 8.771], [10.953, 1.914, 0.556], [6.831, 2.223, 4.819], [8.086, 4.152, 0.719], [9.647, 3.319, 4.311], [7.17, 7.465, 8.401], [6.039, 4.368, 3.09], [5.401, 5.72, 10.258], [6.05, 9.844, 9.377], [7.737, 10.194, 6.955]], "Ni": [[4.066, 4.7, 3.303], [2.868, 2.287, 2.541], [1.574, 0.7, 6.222], [10.658, 5.404, 2.164], [5.678, 8.845, 4.797], [4.691, 6.521, 5.65], [10.902, 1.194, 9.67], [7.56, 8.941, 3.281], [2.563, 5.096, 5.379], [3.291, 4.354, 1.085], [0.877, 5.435, 7.25], [7.224, 5.854, 5.811], [7.921, 0.048, 2.384], [8.283, 1.332, 9.716], [1.737, 4.646, 2.875], [5.588, 3.106, 7.841], [0.971, 4.991, 0.411], [5.678, 10.545, 3.001], [1.785, 0.418, 8.696], [4.403, 2.158, 0.535], [3.432, 4.223, 7.482], [8.228, 9.132, 0.813], [3.764, 1.977, 6.561], [10.969, 9.903, 9.17], [2.96, 0.22, 10.865], [1.727, 9.36, 2.82], [10.15, 7.501, 1.373], [10.882, 2.17, 5.383], [1.365, 0.605, 3.793], [8.848, 5.885, 0.006], [4.294, 3.986, 9.863], [4.016, 8.801, 3.185], [9.847, 0.21, 4.252], [3.488, 8.83, 0.811], [9.022, 6.83, 3.717], [0.995, 7.27, 5.698], [5.842, 8.606, 1.657], [1.321, 7.822, 9.504], [10.978, 5.861, 9.594], [1.902, 4.711, 9.308], [9.529, 2.205, 7.979], [4.119, 6.752, 1.845], [3.762, 10.805, 7.287], [1.01, 0.502, 1.459], [7.669, 2.223, 1.003], [1.662, 7.014, 1.522], [7.7, 7.035, 1.678], [9.552, 6.199, 6.178], [9.881, 7.918, 10.247], [10.005, 4.409, 7.816], [6.201, 2.402, 10.056], [7.772, 3.765, 8.627], [3.24, 8.615, 5.542], [8.465, 2.024, 3.545], [0.247, 7.412, 3.439]], "W": [[8.712, 6.267, 8.579], [9.894, 9.379, 2.845], [2.644, 6.924, 3.815], [0.504, 9.584, 4.959], [3.856, 1.755, 9.031], [1.577, 9.497, 7.291], [3.443, 11.072, 2.025], [10.72, 7.77, 7.766], [2.28, 2.785, 4.791]], "Zr": [[0.916, 9.306, 0.378], [6.145, 11.007, 0.164], [11.046, 4.927, 4.756], [10.005, 0.045, 7.019], [1.843, 2.601, 10.999], [5.756, 8.725, 7.248], [2.909, 6.912, 7.482], [10.967, 2.582, 2.639], [3.778, 11.036, 4.811], [6.202, 7.701, 10.413], [5.751, 5.646, 8.148], [6.411, 0.615, 8.102], [8.327, 4.48, 2.81], [9.773, 3.537, 10.585], [5.301, 3.833, 5.352], [8.294, 3.354, 6.054], [1.103, 2.809, 7.696], [9.516, 0.272, 0.495], [5.963, 4.635, 0.823], [7.243, 0.133, 5.024], [3.771, 9.498, 9.417], [8.297, 9.394, 8.977], [5.798, 2.115, 2.839], [8.688, 8.524, 5.666], [3.341, 6.403, 10.524], [6.103, 6.564, 3.558]]}}, "structure_relaxed_by_dft": {"cubic_cell_side_angstrom": 11.079, "positions_angstrom": {"N": [[4.451, 7.528, 8.709], [10.947, 1.911, 0.552], [6.769, 2.205, 4.808], [8.121, 4.154, 0.714], [9.635, 3.307, 4.291], [7.144, 7.401, 8.407], [6.037, 4.378, 3.054], [5.364, 5.724, 10.233], [6.021, 9.803, 9.348], [7.705, 10.111, 6.931]], "Ni": [[4.068, 4.792, 3.35], [2.896, 2.36, 2.612], [1.481, 0.677, 6.167], [10.614, 5.428, 2.134], [5.632, 8.834, 4.722], [4.672, 6.499, 5.597], [11.028, 1.172, 9.769], [7.608, 8.959, 3.317], [2.573, 5.068, 5.371], [3.371, 4.352, 1.149], [0.909, 5.359, 7.231], [7.274, 5.768, 5.766], [7.877, 0.03, 2.352], [8.294, 1.252, 9.675], [1.737, 4.699, 2.896], [5.55, 3.107, 7.848], [1.021, 4.979, 0.475], [5.638, 10.552, 2.969], [1.835, 0.41, 8.639], [4.439, 2.133, 0.543], [3.396, 4.211, 7.493], [8.199, 9.104, 0.777], [3.669, 1.946, 6.614], [10.928, 9.902, 9.151], [2.973, 0.226, 10.814], [1.71, 9.384, 2.763], [10.157, 7.565, 1.4], [10.835, 2.171, 5.372], [1.318, 0.618, 3.737], [8.853, 5.9, 0.033], [4.331, 3.974, 9.886], [3.967, 8.84, 3.14], [9.758, 0.167, 4.393], [3.584, 8.892, 0.758], [9.007, 6.797, 3.757], [0.906, 7.287, 5.702], [5.887, 8.583, 1.681], [1.338, 7.84, 9.473], [11.041, 5.868, 9.616], [1.903, 4.594, 9.336], [9.541, 2.219, 8.018], [4.151, 6.803, 1.807], [3.788, 10.753, 7.211], [0.981, 0.499, 1.418], [7.702, 2.202, 1.01], [1.702, 7.088, 1.524], [7.72, 7.033, 1.705], [9.556, 6.183, 6.191], [9.865, 7.966, 10.274], [9.967, 4.447, 7.819], [6.239, 2.388, 10.036], [7.755, 3.76, 8.539], [3.227, 8.618, 5.55], [8.447, 1.985, 3.543], [0.257, 7.382, 3.427]], "W": [[8.73, 6.3, 8.663], [9.955, 9.416, 2.863], [2.656, 6.934, 3.835], [0.547, 9.593, 4.922], [3.871, 1.772, 9.069], [1.524, 9.509, 7.257], [3.41, 0.052, 2.004], [10.701, 7.728, 7.786], [2.207, 2.765, 4.84]], "Zr": [[0.966, 9.323, 0.316], [6.12, 11.029, 0.14], [11.03, 4.91, 4.746], [9.945, 0.025, 7.025], [1.886, 2.63, 11.064], [5.754, 8.677, 7.18], [2.886, 6.902, 7.44], [10.933, 2.593, 2.621], [3.724, 11.058, 4.774], [6.151, 7.687, 10.408], [5.738, 5.645, 8.122], [6.366, 0.589, 8.051], [8.311, 4.464, 2.832], [9.78, 3.533, 10.587], [5.241, 3.761, 5.363], [8.279, 3.285, 6.008], [1.064, 2.753, 7.739], [9.499, 0.223, 0.505], [6.017, 4.648, 0.791], [7.168, 0.118, 5.014], [3.794, 9.481, 9.354], [8.249, 9.368, 8.985], [5.775, 2.152, 2.819], [8.711, 8.525, 5.639], [3.31, 6.392, 10.492], [6.125, 6.55, 3.581]]}}, "notes_on_the_results": {"why_null": "Values of youngs_modulus_gpa, bulk_modulus_gpa and shear_modulus_gpa that aren't known to be sound are left out."}, "run_times": ["melt and quench on the learned potential PET-MAD-S 1.6, 6 runs (100 atoms): 5,855 to 8,616 s each on 4 vCPUs (AMD EPYC, Intel Xeon).", "r²SCAN relaxation in VASP, 6 runs (100 atoms): 1,794 to 5,336 s each on 16 vCPUs (AMD EPYC, Intel Xeon).", "r²SCAN elastic constants in VASP, 6 runs (100 atoms): 2,021 to 3,223 s each on 16 vCPUs (AMD EPYC, Intel Xeon)."]}